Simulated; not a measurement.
{"property": "how strain changes a hop's barrier", "host": "In0.5Ga0.5As ordered in (001) planes", "formula": "InGaAs2", "defect": "an interstitial Al", "symbol": "Al_i", "method": "Plane-wave PAW DFT, in a supercell of 256 sites with one k-point away from Γ, Gaussian smearing of 0.01 eV and no symmetry, at 0 K and without vibrations, dispersion or spin–orbit coupling. The starts are the lowest form and the highest saddle of the lowest path for long-range travel that a search with elastic bands had found in r²SCAN, without strain and with an older build. r²SCAN relaxed the atoms to 0.005 eV/Å without strain, and to 0.01 at each strain of the series. The saddle, to twice those forces, came from a minimum-mode search that tested its curvature and order once but not its ends, and was mostly followed by relaxations across that mode and our own Newton steps along it. HSE06 and PBEsol each moved the atoms again, without strain. Each method has its own lattice and elastic constants, and its cutoff's middle is 450 eV in r²SCAN, 390 eV in HSE06 and 390 eV in PBEsol. Each relaxed cell was searched for lower electronic states. A strained one starts from the unstrained structure and magnetic order, so another form may come lower under strain. Dipoles come from the stress less the perfect supercell's, averaged over the defect's own symmetry. Charged formation energies have Kumagai and Oba's correction, with r²SCAN's static permittivity and its slope in the strain. Their dipoles take the band edge's own slope, in place of the program's estimated offset. A barrier is a plain difference of energies.", "known_error": "This kind missed its check against measurements. The main methods missed five measured migration volumes, all small, by 93% of their mean size on average. Only one was in a host with a gap, germanium, where r²SCAN has the right sign but over twice the size. No saddle's anisotropy was checked. A migration volume can depend on the supercell's size, mostly in oxides and Ge. In r²SCAN a larger supercell changed 13 of 77 migration volumes by over 10% and 0.5 Å³, with a median of 19% among those. Ten of them were among the 32 in oxides, and two among the five in Ge.", "definitions": "Strain and stress are positive in tension. The conventional cell's a lies along x and its b in the plane of x and y, and tensors are listed as xx, yy, zz, yz, xz and xy. The elastic dipole is minus the formation energy's slope in the strain, with the atoms' chemical potentials fixed. The relaxation volume is that energy's slope in the pressure, where 1 Å³ is 6.24 meV/GPa. It's the crystal's change of volume at a fixed number of sites. An atom's listed neighbours are only its nearest, and may leave out bonds that are over about a tenth longer. This ordered cell's [1 0 0] is zinc blende's [1 1 0]. A charged defect's values depend on where its electrons go, and have the Fermi level tied to the valence band's top unless they name the conduction band. Where a strain splits either edge, dipoles and slopes take its mean. The barrier is the saddle's energy over the lowest form's, which needn't lie beside it, and leaves out the defect's formation. The migration dipole is the saddle's less the mean over the lowest form's orientations, and a positive migration volume means that pressure raises the barrier. Under biaxial strain the crystal is a film on the named plane with a free face, and under uniaxial stress a bar along the named direction with free sides, both by linear elasticity. Slopes are for the printed orientation under each equivalent plane or direction. The series takes at each sign the one that lowers the energy most, as if the defect could turn, and does so for the form and the saddle separately, so it gives the easiest copy of this hop, which needn't be enough for long-range travel. The barrier's slopes hold only while a strain splits the lowest form's orientations by less than kT.", "notes": ["This charge needn't be the stable one at a given Fermi level.", "Without strain, one such path runs only within one plane, or any equivalent one, and the search found none as low that spreads further."], "host_crystal": {"space_group": "P-4m2", "a_b_c_Å": {"r²SCAN": [4.153, 4.153, 5.922], "HSE06": [4.16, 4.16, 5.926], "PBEsol": [4.144, 4.144, 5.903]}, "volume_per_atom_Å3": {"r²SCAN": 25.54, "HSE06": 25.64, "PBEsol": 25.35}, "bulk_modulus_GPa": {"r²SCAN": 64, "HSE06": 64, "PBEsol": 61}, "elastic_constants_in_r²SCAN_GPa": {"C11": 118, "C12": 25, "C13": 48, "C33": 99, "C44": 46, "C66": 24}, "band_gap_eV": {"r²SCAN": 0.3, "HSE06": 0.61}, "gap_under_pressure_meV_per_GPa": {"r²SCAN": 96.0, "HSE06": 103.9}}, "lowest_form": {"charge": 3, "net_spin_μB": 0, "structure_in_r²SCAN": {"point_group_within_0.04_Å": "-42m", "in_words": "One Al lies between the sites, with 4 As at 2.48 Å.", "nearest_atoms_Å": ["Al 0.00 0.00 0.00", "As 0.00 2.07 -1.35", "As 2.07 0.00 1.35", "As -2.07 0.00 1.35", "As 0.00 -2.07 -1.35"]}, "Bader_charges_and_volumes_in_r²SCAN": "Al +2.11 e and 6.7 Å³; the perfect host's As -0.80 e and 30.9 Å³; the perfect host's Ga +0.78 e and 17.3 Å³; the perfect host's In +0.83 e and 22.9 Å³", "elastic_dipole_eV": {"r²SCAN": [13.5, 13.5, 7.0, 0.0, 0.0, 0.0], "HSE06": [13.3, 13.3, 6.7, 0.0, 0.0, 0.0]}, "relaxation_volume_Å3": {"r²SCAN": 28.6, "HSE06": 28.0}, "relaxation_volume_with_the_Fermi_level_at_the_conduction_band_Å3": {"r²SCAN": 74.7, "HSE06": 77.9}}, "saddle": {"charge": 3, "net_spin_μB": 0, "structure_in_r²SCAN": {"point_group_within_0.04_Å": "mm2", "in_words": "One Al lies between the sites, with 1 As at 2.53 Å, 2 Ga at 2.69 Å, 4 As at 2.85 to 2.86 Å and 2 In at 2.94 Å. The host's other largest moves are Ga by 0.33 Å and Ga by 0.33 Å.", "nearest_atoms_Å": ["Al 0.00 0.00 0.00", "As 0.00 0.00 2.53", "Ga 0.00 -2.36 1.30", "Ga 0.00 2.36 1.29", "As 2.00 -2.03 -0.21", "As -2.00 -2.03 -0.21", "As 2.00 2.03 -0.21", "As -2.00 2.03 -0.21", "In 2.14 0.00 -2.01", "In -2.14 0.00 -2.01"]}, "Bader_charges_and_volumes_in_r²SCAN": "Al +1.69 e and 9.6 Å³", "elastic_dipole_eV": {"r²SCAN": [10.0, 11.0, 4.7, 0.0, 0.0, 0.0], "HSE06": [9.5, 10.5, 4.4, 0.0, 0.0, 0.0]}, "relaxation_volume_Å3": {"r²SCAN": 21.7, "HSE06": 20.6}, "relaxation_volume_with_the_Fermi_level_at_the_conduction_band_Å3": {"r²SCAN": 67.9, "HSE06": 70.5}}, "hop": {"largest_moves_between_its_ends": "Al by (4.2, 0.0, 0.0) Å", "barrier_eV": {"r²SCAN": 1.19, "HSE06": 1.24, "PBEsol": 0.92}, "migration_dipole_eV": {"r²SCAN": [-3.5, -2.5, -2.2, 0.0, 0.0, 0.0], "HSE06": [-3.8, -2.7, -2.3, 0.0, 0.0, 0.0], "PBEsol": [-3.3, -2.2, -2.8, 0.0, 0.0, 0.0]}, "migration_volume_Å3": {"r²SCAN": -6.9, "HSE06": -7.4, "PBEsol": -7.2}, "slopes_of_the_barrier": {"meV_per_%_of_biaxial_strain": {"(0 0 1)": {"r²SCAN": 38, "HSE06": 43, "PBEsol": 26}}, "meV_per_%_of_strain_under_uniaxial_stress": {"[1 0 0]": {"r²SCAN": 24, "HSE06": 26, "PBEsol": 18}, "[0 1 0]": {"r²SCAN": 14, "HSE06": 16, "PBEsol": 6}}}, "classical_rates_with_an_assumed_prefactor_of_1e13_per_s": {"at_400_°C": {"log10_of_hops_per_s": {"r²SCAN": 4.1, "HSE06": 3.7, "PBEsol": 6.1}, "factor_at_1_GPa_of_pressure": {"r²SCAN": 2.1, "HSE06": 2.2, "PBEsol": 2.2}, "range_of_the_methods_in_decades": 2.4}}}, "agreement_of_the_methods": "Each of the defect's volumes and slopes has 2 to 3 methods. Of the 8 that aren't close to zero, they agree on every sign, and their range is a median 6% of the largest size.", "series_in_r²SCAN": {"hydrostatic_pressure": {"volume_change_%": [-1.5, 0.0, 1.5], "pressure_GPa": [1.0, 0.0, -0.92], "lowest_form": {"mean_distance_from_Al_to_its_4_nearest_As_Å": [2.469, 2.476, 2.483]}, "saddle": {"mean_distance_from_Al_to_its_1_nearest_As_Å": [2.531, 2.528, 2.525]}, "barrier_eV": [1.146, 1.188, 1.228]}, "biaxial_strain_on_(0 0 1)": {"strain_%": [-2.0, -1.0, 0.0, 1.0, 2.0], "stress_GPa": [-2.09, -1.0, 0.0, 0.94, 1.8], "volume_change_per_unit_strain": 1.04, "lowest_form": {"mean_distance_from_Al_to_its_4_nearest_As_Å": [2.467, 2.472, 2.476, 2.481, 2.486]}, "saddle": {"mean_distance_from_Al_to_its_1_nearest_As_Å": [2.554, 2.54, 2.528, 2.52, 2.522]}, "barrier_eV": [1.095, 1.145, 1.188, 1.221, 1.241]}, "uniaxial_stress_along_[1 0 0]_unless_another_is_named": {"strain_%": [-1.0, 0.0, 1.0], "stress_GPa": [-0.98, 0.0, 0.93], "volume_change_per_unit_strain": 0.51, "lowest_form": {"mean_distance_from_Al_to_its_4_nearest_As_Å": [2.474, 2.476, 2.479]}, "saddle": {"direction": ["[1 0 0]", null, "[0 1 0]"], "mean_distance_from_Al_to_its_1_nearest_As_Å": [2.523, 2.528, 2.513]}, "barrier_eV": [1.164, 1.188, 1.2]}}, "run_times": ["r²SCAN relaxation and search for lower states of the perfect supercell, in the DFT code (256 atoms): 312 s on 32 vCPUs (AMD EPYC).", "r²SCAN relaxation and search for lower states, in the DFT code (257 atoms): 601 s on 32 vCPUs (AMD EPYC).", "r²SCAN relaxations and searches for lower states under strain of the perfect supercell, in the DFT code, 4 runs (256 atoms): 576 to 941 s each on 32 vCPUs (AMD EPYC).", "r²SCAN relaxations and searches for lower states under strain, in the DFT code (257 atoms): 3,911 s on 32 vCPUs (Intel Xeon).", "r²SCAN saddle search and search for lower states, in the DFT code (257 atoms): 1,944 s on 32 vCPUs (Intel Xeon).", "r²SCAN saddle searches and searches for lower states under strain, in the DFT code (257 atoms): 3,630 s on 32 vCPUs (Intel Xeon).", "HSE06 relaxation and search for lower states of the perfect supercell, in the DFT code (256 atoms): 104 s on one H200.", "HSE06 relaxation and search for lower states, in the DFT code (257 atoms): 102 s on one H200.", "HSE06 saddle search and search for lower states, in the DFT code (257 atoms): 109 s on one H200.", "PBEsol relaxation and search for lower states of the perfect supercell, in the DFT code (256 atoms): 207 s on 32 vCPUs (AMD EPYC).", "PBEsol relaxation and search for lower states, in the DFT code (257 atoms): 617 s on 32 vCPUs (Intel Xeon).", "PBEsol saddle search and search for lower states, in the DFT code (257 atoms): 453 s on 32 vCPUs (Intel Xeon)."]}